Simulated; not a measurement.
{"formula": "Tl2SrF8", "space_group": "C2/m", "property": "band gap", "method": {"name": "HSE06, without phonons or spin–orbit coupling, but for the values that name the coupling", "program": "dft"}, "notes": ["HSE06's band edges were sought on its k-mesh, at points where the ground state's bands lie at or near their edges, and where its own levels pointed to a narrower gap. So a place that symmetry doesn't fix is usually taken from those bands, and is only rough.", "The change that spin–orbit coupling makes to the gap is from HSE06 made self-consistent with it.", "Coordinates of k are in the reciprocal axes of the conventional cell."], "structure": {"cell": {"a": 6.826, "b": 10.209, "c": 4.192, "beta": 101.75}, "sites": [["Tl", "4g", 0, 0.3233, 0], ["Sr", "2c", 0, 0, 0.5], ["F", "4h", 0, 0.2469, 0.5], ["F", "4i", 0.3801, 0, 0.7007], ["F", "8j", 0.188, 0.1333, 0.0714]], "relaxed_in": "r²SCAN", "starting_structure": "a calculated one, made by putting other elements into a structure from the Materials Project or the Crystallography Open Database and relaxing it with the learned potential PET-OMat"}, "values": {"band_gap_eV": 4.29, "gap_type": "indirect", "valence_top_at": "near k = (0.5, 0, 0.3)", "conduction_bottom_at": "Γ", "least_direct_gap_eV": 4.35, "least_direct_gap_at": "Γ", "band_gap_with_spin_orbit_eV": 4.27, "least_direct_gap_with_spin_orbit_eV": 4.36}, "ground_state": {"method": "r²SCAN", "program": "dft", "energy_above_hull_meV_per_atom": 0, "band_gap_eV": 2.96, "band_gap_with_spin_orbit_eV": 2.97, "magnetic_order": "none"}, "notes_on_the_results": {"on_the_method": {"known_error": "In our tests on ten ionic halides to which it gave 4 to 6 eV, HSE06 was 1.1 to 2.6 eV narrower than the measured band gap."}}, "run_times": {"this_property": ["HSE06 single point with band energies, 2 runs (11 atoms): 8 s (24 k-points, bands at 2 k-points) and 13 s (80 k-points, bands at 5 k-points) on 16 vCPUs (AMD EPYC).", "HSE06+SOC single point with band energies (11 atoms, 24 k-points, bands at 2 k-points): 36 s on 16 vCPUs (AMD EPYC).", "Together these used 15 vCPU-minutes."]}}